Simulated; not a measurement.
{"formula": "CuBr", "space_group": "F-43m", "property": "the gap and the moments in a hybrid functional", "method": {"name": "a hybrid functional, starting from the crystal as relaxed in r²SCAN", "program": "dft", "settings": {"hybrid": "r2SCAN0"}, "run_in": "r²SCAN0", "as_run": ["The DFT code calculated the crystal as relaxed in r²SCAN, with no atom moved, in r²SCAN0, which has 25% exact exchange at every range, with the rest of exchange and correlation from r²SCAN."], "in_general": "Bands and any moments are made self-consistent in the hybrid from the ground state's magnetic order, with atoms held and without spin–orbit coupling. The less a crystal screens, the more exact exchange it needs. In our tests against 125 nonmagnetic solids' measured gaps, HSE06 was mostly nearer where PBE0 gave under 5 eV, which averaged 0.5 too wide. PBE0 was nearer above. Beyond 6.5 eV both fell short. The DFT code gives the levels and the moments, and our own scripts find the band edges among them."}, "notes": ["The DFT code calculated the crystal as relaxed in r²SCAN, with no atom moved, in r²SCAN0, which has 25% exact exchange at every range, with the rest of exchange and correlation from r²SCAN."], "values": {"band_gap_by_r²SCAN0_in_eV": 3.17}, "structure": {"cell": {"a": 5.656}, "sites": [["Cu", "4a", 0, 0, 0], ["Br", "4c", 0.25, 0.25, 0.25]], "relaxed_in": "r²SCAN", "starting_structure": "a measured one from the Crystallography Open Database"}, "notes_on_the_results": {"notes": ["Band gap (r²SCAN0): 3.17 eV, direct, at Γ. r²SCAN's own gap is 0.90 eV, and direct."]}, "run_times": {"this_calculation": ["r²SCAN0 single point (2 atoms, 7×7×7 k-mesh): 38 s on 16 vCPUs (Intel Xeon)."]}}